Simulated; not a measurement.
{"formula": "MgPd7As2", "space_group": "I4/mmm", "property": "electron–phonon coupling and superconductivity", "method": {"name": "Harmonic phonons and their coupling to the electrons by linear response in r²SCAN, without spin–orbit coupling, and then the isotropic Eliashberg equations, with an assumed μ* of 0.13, the conventional value (arXiv:cond-mat/9604124), which we take at the phonons' root mean square energy", "program": "dft", "known_error": "In our tests on 39 superconductors it gave 0.3 to 5.5 times the measured transition temperature, and typically 1.3 times, on 20 its λ was typically 1.5 times the value inferred from experiment, and a few metals that hardly superconduct, or don't, got transitions of up to 12 K."}, "notes": ["The mesh of phonons stands for a supercell 12 Å wide. The electrons' smearing of 0.4 eV, with which the phonons were calculated, can hide a weak charge-density wave. For the sums over the Fermi surface, the phonons and their coupling were interpolated onto a much denser mesh.", "A transition temperature of zero means that none was found down to 0.1 K."], "values": {"electron_phonon_coupling_lambda": 0.23, "lambda_by_the_element_that_moves": {"Mg": 0.01, "Pd": 0.18, "As": 0.04}, "three_lowest_branches_share_of_lambda_percent": 26, "most_strongly_coupled_share_of_the_zone_that_gives_half_of_lambda_percent": 35, "superconducting_temperature_K": 0.0, "superconducting_temperature_at_other_mu_star_K": {"0.10": 0, "0.16": 0}, "superconducting_temperature_anisotropic_K": 0.0, "sommerfeld_coefficient_with_phonon_enhancement_mJ_per_K2_per_mol_of_formula_units": 8.4, "states_of_both_spins_at_fermi_level_per_eV_per_atom": 0.29, "plasma_energy_eV": 4.2, "root_mean_square_fermi_speed_1e6_m_per_s": 0.6, "coupling_weighted_logarithmic_mean_phonon_energy_meV": 12, "coupling_weighted_root_mean_square_phonon_energy_meV": 15, "lambda_times_mean_square_phonon_energy_meV2": 52, "phonon_energy_below_which_half_of_lambda_lies_meV": 12, "highest_phonon_energy_meV": 32}, "structure": {"cell": {"a": 4.004, "c": 20.066}, "sites": [["Mg", "2a", 0, 0, 0], ["Pd", "2b", 0, 0, 0.5], ["Pd", "4d", 0, 0.5, 0.25], ["Pd", "8g", 0, 0.5, 0.0986], ["As", "4e", 0, 0, 0.3302]], "relaxed_in": "r²SCAN", "starting_structure": "a calculated one from the Alexandria database"}, "ground_state": {"method": "r²SCAN", "program": "dft", "energy_above_hull_meV_per_atom": 13, "magnetic_order": "none"}, "notes_on_the_results": {"notes": ["With an eighth of the points on the mesh for the Fermi surface, λ comes out within 1%. The density of states on the mesh for the Fermi surface is 5% above the converged one, so λ is probably about as much too high. The figure that is given for the states at the Fermi level is the converged one, and not the mesh's. The phonons' own mesh wasn't refined. The phonons were calculated directly at none of the wavevectors that would double the primitive cell, so an instability there could be missed."]}, "run_times": {"this_property": ["r²SCAN single point, 2 runs (10 atoms): 12 s (64 k-points) and 24 s (576 k-points) on 4 vCPUs (Intel Xeon).", "r²SCAN relaxation (10 atoms, 243 k-points, 2 steps): 23 s on 4 vCPUs (Intel Xeon).", "r²SCAN DFPT electron–phonon coupling with its ground state, Boltzmann resistivity and Eliashberg equations (10 atoms, 243 k-points, 9-point q-mesh, 4,608-point fine k- and q-mesh): 30 min on 60 vCPUs (Intel Xeon).", "Together these used 30 vCPU-hours."]}}